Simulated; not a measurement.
{"formula": "BeAlSiO4(OH)", "space_group": "P2_1/c", "property": "relaxed structure and ground state", "method": {"name": "PBE0", "program": "dft", "in_general": "The crystal is relaxed with density functional theory in a plane-wave PAW code, using PBE0, a hybrid functional with a quarter of exact exchange, with spin. DFT starts from a learned potential's guess (PET-MAD or PET-OMat) where that lies near the starting structure, and from the starting structure too where the guess goes far. A few collinear magnetic orders are tried wherever a moment survives, and the relaxation keeps the starting symmetry unless such an order lowers it. All this is at 0 K, for perfectly ordered crystals, without zero-point energy, spin–orbit coupling, a Hubbard U or long-range dispersion forces. Here r²SCAN relaxes each crystal first and searches its magnetic orders. PBE0 then relaxes it again on a coarser k-mesh, and its energy is corrected to the usual mesh by the change that r²SCAN shows between the two. In HSE06, where we tested it, that leaves an error of about 2 meV per atom in an insulator, and up to 20 in a metal. Where both functionals give a crystal no moments and a gap of over 0.15 eV, and r²SCAN shows that the coarser mesh displaces its structure, that is corrected in the same way."}, "values": {"volume_Å3_per_atom": 8.67, "density_g_per_cm3": 3.09, "formation_energy_eV_per_atom": -2.686, "band_gap_eV": 8.28, "least_direct_gap_eV": 8.43, "magnetic_order": "none"}, "structure": {"cell": {"a": 4.631, "b": 14.338, "c": 4.777, "beta": 100.28}, "sites": [["Be", "4e", 0.0429, 0.1989, 0.3261], ["Al", "4e", 0.4578, 0.5549, 0.2489], ["H", "4e", 0.5115, 0.2039, 0.4752], ["Si", "4e", 0.0367, 0.6005, 0.6768], ["O", "4e", 0.0251, 0.7001, 0.8431], ["O", "4e", 0.1525, 0.6233, 0.3794], ["O", "4e", 0.2643, 0.5329, 0.8816], ["O", "4e", 0.2875, 0.0527, 0.8997], ["O", "4e", 0.3777, 0.1676, 0.3408]], "relaxed_in": "PBE0", "starting_structure": "a measured one from the Crystallography Open Database", "before_relaxation": {"space_group": "P2_1/c", "cell": {"a": 4.634, "b": 14.322, "c": 4.78, "beta": 100.31}, "sites": [["Be", "4e", 0.0429, 0.1994, 0.3259], ["Al", "4e", 0.4571, 0.5553, 0.2488], ["H", "4e", 0.489, 0.198, 0.437], ["Si", "4e", 0.0364, 0.6003, 0.6775], ["O", "4e", 0.0248, 0.6998, 0.8431], ["O", "4e", 0.1521, 0.623, 0.38], ["O", "4e", 0.263, 0.5324, 0.8818], ["O", "4e", 0.2887, 0.0531, 0.8994], ["O", "4e", 0.3794, 0.168, 0.3404]]}}, "measured": ["Measured at an unlisted temperature: a = 4.634 Å, b = 14.322 Å, c = 4.780 Å and β = 100.31° (Hazen et al., American Mineralogist 71, 977, 1986; COD 9001014). The relaxed volume is the same. In the measured cell, the relaxed fractional coordinates put every atom but H within 0.01 Å of its measured place, and every H within 0.22 Å. A measured place of H is often rough, above all where it was found with X-rays, which hardly see H and put it too near the atom that it is bonded to."], "notes_on_the_results": {"notes": ["Relaxed BeAlSiO₄(OH): space group P2_1/c, 36 atoms in the primitive cell, 8.67 Å³ per atom, 3.09 g/cm³", "Neighbours: Be has 4 O at 1.60 to 1.67 Å [BeO₄ tetrahedron, angles 105 to 114°]. Al has 6 O at 1.85 to 1.98 Å [AlO₆ octahedron, angles 80 to 99°]. H has 1 O at 0.96 Å, and faces 1 O at 2.17 Å (O–H···O 137°). Si has 4 O (1 at 1.62, 1 at 1.63 and 2 at 1.64 Å) [SiO₄ tetrahedron]. O1 has 1 Si at 1.64 Å and 2 Be at 1.66 and 1.67 Å. O2 has 1 Be at 1.62 Å, 1 Si at 1.64 Å and 1 Al at 1.91 Å. O3 and O4 have 1 Si at 1.62 to 1.63 Å and 2 Al at 1.85 to 1.98 Å. O5 has 1 H at 0.96 Å, 1 Be at 1.60 Å and 1 Al at 1.87 Å. The shortest Be–Si distance is 2.75 Å, Be–Be 2.80 Å, Al–Al 2.84 Å, Be–Al 3.08 Å, Al–Si 3.13 Å and Si–Si 3.33 Å.", "DFT ends in this structure both from the starting structure and from a learned potential's guess. Those two relaxations were in r²SCAN, from whose result PBE0 went on.", "Formation energy: −2.686 eV per atom, from hcp Be (space group P6_3/mmc), fcc Al (space group Fm-3m), H₂ molecules, Si (space group Fd-3m) and O₂ molecules.", "Magnetism: no moments.", "r²SCAN had relaxed the crystal to 8.67 Å³ per atom.", "Band gap (PBE0): 8.28 eV, indirect, from the zone-boundary point k = (0, 0, 0.5) to Γ. The least direct gap is 8.43 eV, at Γ. On this structure r²SCAN's gap is 6.35 eV, and its least direct gap is 6.49 eV. Here k is in the reciprocal axes of the conventional cell."]}, "run_times": {"this_calculation": ["The learned potential PET-MAD, first guess at the structure, which DFT may not use (36 atoms): 20 s on 4 vCPUs (AMD EPYC).", "r²SCAN single point, 4 runs (36 atoms): from 7 s to 11 s (both of those: 120 k-points) on 16 vCPUs, summing to 37 s.", "r²SCAN single point (36 atoms, 12 k-points): 6 s on 4 vCPUs (Intel Xeon).", "r²SCAN relaxation, 2 runs (36 atoms): 6 s (30 k-points, 5 steps) and 6 s (24 k-points, 7 steps) on 16 vCPUs (AMD EPYC).", "PBE0 relaxation (36 atoms, 12 k-points, 5 steps): 38 s on 16 vCPUs (Intel Xeon).", "r²SCAN single point with band energies, 2 runs (36 atoms, 30 k-points): 5 s (bands at 20 k-points) and 24 s (bands at 82 k-points) on 16 vCPUs (AMD EPYC).", "PBE0 single point with band energies (36 atoms, 16 k-points, bands at 1 k-point): 16 s on 16 vCPUs (AMD EPYC).", "Together these used 37 vCPU-minutes."]}}